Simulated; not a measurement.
{"formula": "La2RuPd3Ge4", "space_group": "P-4m2", "property": "surface energy and work function", "of": {"face": "(1 1 2)", "termination": "PdGe, with La2RuPdGe2 at 0.64 Å beneath it as cut"}, "method": {"name": "r²SCAN on a slab", "program": "dft", "known_error": "In our r²SCAN tests, work functions were 0.2 eV too low on average and up to 0.7 (37 faces of 16 crystals), and five elements' mean surface energies within 21% of measurement; compounds' are untested."}, "notes": ["The surface stress is rough: in our test on one face of a metal, it went from 0.8 to 1.9 N/m with the mesh and the thickness.", "The cut breaks 10.9 La–Ge (3.32 to 3.33 Å), 8.2 La–Pd (3.26 to 3.41 Å), 8.2 Pd–Ge (2.51 to 2.54 Å), 2.7 La–Ru (3.41 Å), 2.7 Ru–Ge (2.51 Å) and 2.7 Ru–Pd (3.04 Å) bonds per nm², for the two new faces together.", "The slab is bare and stoichiometric. A learned potential (PET-OMat) chose its cut and starting positions, from which r²SCAN relaxed it. A reconstruction may have been missed, and no other thickness was tried."], "values": {"surface_energy_J_per_m2": 1.12, "work_function_eV": 3.88, "tensile_surface_stress_averaged_over_directions_N_per_m": 1.6, "outer_atoms_move_out_from_slab_middle_A": {"Pd": -0.25, "Ge": -0.15}}, "structure": {"cell": {"a": 4.295, "c": 10.386}, "sites": [["La", "2g", 0, 0.5, 0.2552], ["Ru", "1a", 0, 0, 0], ["Pd", "1b", 0.5, 0.5, 0], ["Pd", "2g", 0, 0.5, 0.6303], ["Ge", "1c", 0.5, 0.5, 0.5], ["Ge", "1d", 0, 0, 0.5], ["Ge", "2g", 0, 0.5, 0.8742]], "relaxed_in": "r²SCAN", "starting_structure": "a calculated one from the Alexandria database", "slab": {"atoms": 40, "thickness_A": 10.5, "surface_cell": {"a": 6.07, "b": 12.03, "gamma": 90.0}}}, "ground_state": {"method": "r²SCAN", "program": "dft", "energy_above_hull_meV_per_atom": 19, "magnetic_order": "none"}, "run_times": {"this_property": ["The learned potential PET-OMat, first guess at the structure, which DFT may not use (10 atoms): 17 s on 4 vCPUs (Intel Xeon).", "The learned potential PET-OMat, screening and relaxations of candidate slabs, 3 runs (at most 112 atoms): from 24 s (1 face) to 3.0 min (13 faces) on 16 vCPUs (Intel Xeon), summing to 4.4 min.", "r²SCAN relaxation in a fixed cell, 4 runs (cell with vacuum): from 61 s (20 atoms, 81 k-points, 5 steps) to 2.8 min (40 atoms, 18 k-points, 6 steps) on 16 vCPUs (Intel Xeon), summing to 7.9 min.", "r²SCAN single point, 8 runs: from 20 s (10 atoms, 1,183 k-points) to 2.5 min (40 atoms, 45 k-points, cell with vacuum) on 16 vCPUs, summing to 9.5 min.", "Together these used 5.8 vCPU-hours.", "These runs were for 4 cuts of its faces together."]}}